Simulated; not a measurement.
{"step": "TiI4* → TiI3* + I*", "face": "C49-TiSi₂(021)", "about": "Part of a network of reactions for the thermal atomic layer deposition of TiSi2 on itself. The slab was cut from the crystal at rev-vdW-DF2's lattice (a = 3.537, b = 13.585, c = 3.572 Å), and is 8.6 Å thick, with its lowest 56% of atoms held and Si outermost. In rev-vdW-DF2 it had the lowest surface energy, by only 0.1%, of 34 endings of 9 low-index faces that aren't polar, each in its smallest cell, at chemical potentials midway between those of the film's equilibria with its two neighbouring solids. In rev-vdW-DF2's tests of this slab with Cl, CO and an adatom, a finer k-mesh than the energies' moved an energy of adsorption by up to 0.010 eV (0.7%), a wider cell (where the site was the same) by 0.01 eV (0.8%), and more held layers by 0.04 eV (3.3%), where the percentages are of those energies' mean size. By rev-vdW-DF2's static energies this ending would take up more Si even at the film's Si-poor limit, so a lone fragment here binds to a face that would probably be partly covered. The solid TiSi2 of a cycle's reactions is the usual form, against which this one's static energy is -0.015 eV an atom in rev-vdW-DF2. The film is taken to be this form of the crystal, though it may grow in another, or be amorphous.", "method": "Plane-wave PAW DFT in our DFT code. rev-vdW-DF2 made the structures and vibrations, from starts that learned potentials proposed, and r²SCAN+rVV10, optB88-vdW and RPBE are single points on those structures. optB88-vdW is close kin to rev-vdW-DF2, so their agreement shows little, and RPBE has no dispersion, so it binds large fragments too weakly. A star marks what is adsorbed. Each fragment is alone in its cell on a clean face, where a film that grows is crowded and rough. Energies are electronic, with no zero-point energy unless they say so. The slab is Ti30Si60, with its lowest 50 atoms held, in a cell of 1.36 nm² by 25 Å, with a dipole correction. Its k-mesh is 2×2 shifted for structures and 3×3 for energies, which are extrapolated from a Gaussian smearing of 0.2 eV. Each energy had a search for lower electronic states. rev-vdW-DF2's also tested for a magnet, and the other methods have spin only where it found one. Wavenumbers are with the slab held still, so by the reduced mass the stretch of a bond to one of its atoms is too low, by up to about half where that atom is much the lighter. Reactants and products are each at their lowest found, and apart, from runs that aren't among those timed here. For a metal complex that any cycle doses, a whole silane, H2, O2, O3 and N2O, that is only among the forms in which it lands from the gas. Free molecules and solids were relaxed in rev-vdW-DF2 too, in cells and meshes of their own, and each method has one cutoff for them and the slab. Atoms count as bonded within 1.22 times the sum of their covalent radii plus 0.1 Å, and hollows of different stacking aren't told apart.", "search": "The learned potential PET-MAD began 18 scans and 40 guesses with the bonds half made, and refined the lowest, which it also tried at 24 other places. Another learned potential climbed from 32 copies of the lowest tops. DFT tried 4 of the lowest paths, and a lower one may exist. Moves between sites and conformers are taken to be faster than the step. One calculator jumped between all these structures, which is the likely cause of any warning on its trajectory's energy.", "known_errors": ["Against 15 barriers of small molecules on Ru, Rh, Ir and NiAl, derived from measurements (three are those of functionals that match molecular beams, one of them RPBE), the mean absolute error was 0.41 eV (46% of the mean size) in rev-vdW-DF2, 0.50 (55%) in r²SCAN+rVV10, 0.35 (39%) in optB88-vdW and 0.16 (18%) in RPBE. On average rev-vdW-DF2 put the 7 from the gas 0.56 eV (77%) too low, the 5 splittings on the surface 0.29 eV (31%) too low and the 3 recombinations 0.28 eV (22%) too high. In rev-vdW-DF2, 29 differences between them of over 0.2 eV (0.87 on average) were 58% off, and 86% had the right sign. So rev-vdW-DF2 missed our pass mark (0.2 eV and 25%, with differences under 50% off and 85% right in sign). RPBE met it. Trends between faces are barely tested. No measured case had a halogen, a precursor or a large ligand, or was on Mo or a silicide.", "In all 26 whole reactions that were checked against tabulated enthalpies (of metal halides, carbonyls and RuO₄), all four methods put the way from the gaseous precursor to the film too far uphill, by a mean 1.6 to 1.9 eV a molecule (47% to 57% of the mean size). Their spread doesn't show this error, and how it's shared among the steps is unknown.", "A random 162 steps were searched again on PET-MAD alone, about three times as hard and from another seed. In rev-vdW-DF2 its top was over 0.1 eV lower (about 14% of a typical barrier) in 24, and that much higher in 11. Only 10 of the lower ones were converged saddles that lead to the products, and those were at most 0.5 eV lower.", "As a test of the program alone, VASP made r²SCAN+rVV10 single points on the same structures for 1099 steps of smaller fragments without spin. Its barriers differed from our DFT code's by a mean 0.004 eV (0.6% of their mean size), and by at most 0.03."], "outcome": "The top is a saddle that was converged on DFT's forces, with a negative curvature along its mode. DFT relaxations from its two sides gave the structures before and after it. Those could stop at 0.05 eV/Å, so either may be a shelf and no true minimum.", "top_above_the_reactants_eV": {"rev-vdW-DF2": 0.03, "r²SCAN+rVV10": 0.08, "optB88-vdW": 0.13, "RPBE": 0.06, "range": "0.10 eV, of values near zero (0.10 eV without RPBE)"}, "top_above_the_free_molecule_eV": {"rev-vdW-DF2": -1.98, "r²SCAN+rVV10": -1.99, "optB88-vdW": -1.81, "RPBE": -0.09, "range": "1.90 eV, 129% of their mean size (0.18 eV without RPBE)", "signs": "agree"}, "reaction_energy_eV": {"rev-vdW-DF2": -0.66, "r²SCAN+rVV10": -0.62, "optB88-vdW": -0.51, "RPBE": -0.58, "range": "0.15 eV, 25% of their mean size (0.15 eV without RPBE)", "signs": "agree"}, "rates": {"about": "By transition-state theory, at kT/h over the highest in free energy of the top and the two sides, with no tunnelling, diffusion or count of equivalent paths. Where two fragments meet, a constant is per site, and is to be multiplied by both coverages. The adsorbate's atoms vibrate harmonically on a rigid slab, with imaginary modes and those under 50 cm⁻¹ raised to that, which understates the entropy of what is loosely bound.", "°C": [200, 300, 400], "forward": {"rev-vdW-DF2_zero_point_change_to_the_top_eV": -0.02, "rev-vdW-DF2_prefactor_over_the_top_at_300_°C_per_s": "6.0e+12", "log10_rate_constant_per_s": {"rev-vdW-DF2": [12.6, 12.7, 12.7], "r²SCAN+rVV10": [12.0, 12.2, 12.3], "optB88-vdW": [11.6, 11.8, 12.0], "RPBE": [12.3, 12.4, 12.5], "range": [1.0, 0.9, 0.7], "range_without_RPBE": [1.0, 0.9, 0.7]}}, "backward": {"rev-vdW-DF2_zero_point_change_to_the_top_eV": -0.01, "rev-vdW-DF2_prefactor_over_the_top_at_300_°C_per_s": "2.1e+12", "log10_rate_constant_per_s": {"rev-vdW-DF2": [5.0, 6.3, 7.2], "r²SCAN+rVV10": [4.9, 6.2, 7.1], "optB88-vdW": [5.6, 6.8, 7.6], "RPBE": [5.6, 6.8, 7.7], "range": [0.7, 0.6, 0.6], "range_without_RPBE": [0.7, 0.6, 0.5]}}, "from_the_gas": {"about": "Of an ideal gas that is trapped at every collision, and then either leaves or takes this step, on 15 sites a nm².", "collisions_per_site_and_s_at_10_Pa": [3400.0, 3100.0, 2900.0], "log10_chance_per_collision": {"rev-vdW-DF2": [0.0, 0.0, 0.0], "r²SCAN+rVV10": [0.0, 0.0, 0.0], "optB88-vdW": [0.0, 0.0, 0.0], "RPBE": [-4.9, -4.9, -4.9], "range": [4.9, 4.9, 4.9], "range_without_RPBE": [0.0, 0.0, 0.0]}}}, "in_rev-vdW-DF2": {"apart": {"TiI4*": "Ti to 2 Si and 1 Ti; I to 1 Si and 2 Ti (×2); I to 1 Si (×2)", "TiI3*": "Ti to 3 Si and 3 Ti; I to 1 Ti (×3)", "I*": "I to 1 Si and 1 Ti"}, "along_the_path": {"before": {"eV_against_the_top_on_the_structures_mesh": -0.02, "parting_Ti1–I4_Å": 3.09, "bonded": "Ti to 2 Si and 2 Ti; I to 1 Si; I to 1 Si and 1 Ti; I to 1 Si and 2 Ti"}, "top": {"eV_against_the_top_on_the_structures_mesh": 0.0, "parting_Ti1–I4_Å": 3.59, "bonded": "Ti to 4 Si and 2 Ti; I to 1 Si; I to 1 Si and 1 Ti; I to 1 Si and 2 Ti"}, "after": {"eV_against_the_top_on_the_structures_mesh": -0.08, "parting_Ti1–I4_Å": 3.92, "bonded": "Ti to 4 Si and 2 Ti; I to 1 Si; I to 1 Si and 1 Ti; I to 1 Si and 2 Ti"}}, "at_the_top": {"bonds_to_the_slab_Å": {"Ti1–Si(s)": [2.65, 2.77, 2.93, 3.02], "Ti1–Ti(s)": [2.86, 3.08], "I2–Si(s)": [2.71], "I3–Si(s)": [2.75], "I3–Ti(s)": [3.02], "I4–Si(s)": [2.75], "I4–Ti(s)": [2.85, 2.93]}, "own_bonds_Å": {"Ti1–I2": 2.93, "Ti1–I3": 2.76, "Ti1–I5": 2.68}, "bader_charge_e": -0.39, "bader_charges_e": {"Ti1": 1.28, "I2": -0.42, "I3": -0.38, "I4": -0.4, "I5": -0.48}, "work_function_eV": {"clean": 4.95, "with_it": 4.97}, "d_band_centre_of_the_bonded_atoms_when_clean_eV": 1.01, "largest_move_of_a_slab_atom_Å": 0.98, "wavenumbers_cm-1": "13 28 37 44 54 65 76 77 84 89 94 108 147 211 230", "structure_Å": "Ti1 0.00 0.00 1.06; I2 1.58 1.77 2.78; I3 -2.08 1.70 1.70; I4 3.30 -1.39 1.26; I5 -0.40 -1.79 3.01; Si(s) -0.60 -0.43 -1.87; Ti(s) -0.83 2.13 -1.01; Ti(s) 1.90 -0.28 -1.07; Si(s) -2.51 0.05 -0.45; Si(s) 0.14 -2.23 -0.36; Si(s) 1.60 2.04 0.09; Ti(s) 4.50 -2.60 -1.02; Si(s) 4.91 0.58 0.21"}}, "doubts": ["Some of these results are doubtful; see the notes after them."], "notes_on_the_results": {"doubts": ["TiI4* moves an atom of the slab by 1.38 Å, so it doesn't simply lie on the face as that was cut.", "On a rigid slab the saddle has no imaginary mode, so its lowest one is left out of the rates.", "The top moves an atom of the slab by 0.98 Å, so it doesn't simply lie on the face as that was cut.", "On PET-MAD the molecule broke as it landed in 37 of 112 tries, so it probably also has a faster way to split than this one."]}, "run_times": ["a search for a fragment's poses with the learned potential PET-MAD (95 atoms): 1,174 s on 16 vCPUs (AMD EPYC).", "a search for a step's saddles with the learned potential PET-MAD (95 atoms): 1,512 s on 16 vCPUs (AMD EPYC).", "rev-vdW-DF2 search for a saddle and its ends in our DFT code, with the learned potential PET-MAD choosing the steps, 2 runs (95 atoms): 417 to 948 s each on 16 vCPUs (AMD EPYC, Intel Xeon).", "rev-vdW-DF2 relaxation of a slab in our DFT code (90 atoms): 52 s on 16 vCPUs (Intel Xeon).", "rev-vdW-DF2 single point on a slab in our DFT code, with a search for lower electronic states, 3 runs (90 to 95 atoms): 31 to 302 s each on 16 vCPUs (AMD EPYC, Intel Xeon).", "r²SCAN+rVV10 single point on a slab in our DFT code, with a search for lower electronic states, 2 runs (90 to 95 atoms): 119 to 180 s each on 16 vCPUs (AMD EPYC).", "optB88-vdW single point on a slab in our DFT code, with a search for lower electronic states, 2 runs (90 to 95 atoms): 33 to 90 s each on 16 vCPUs (AMD EPYC, Intel Xeon).", "RPBE single point on a slab in our DFT code, with a search for lower electronic states, 2 runs (90 to 95 atoms): 44 to 135 s each on 16 vCPUs (AMD EPYC, Intel Xeon).", "searches for saddles and their ends with a learned potential, and not DFT (95 atoms): 27 s on one shared H100.", "rev-vdW-DF2 force constants of an adsorbate by finite differences in our DFT code (95 atoms): 1,346 s on 16 vCPUs (Intel Xeon)."]}